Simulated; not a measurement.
{"formula": "Rb8Ru3O8", "space_group": "C2/m", "property": "electric field gradients and quadrupole couplings", "method": {"name": "r²SCAN+rVV10", "program": "dft", "known_error": "In our tests on 74 crystals, none a known magnet or with a U, 83 quadrupole couplings lay typically 10% from the measured ones, but small ones can be far off, and in four salts with nearly degenerate d orbitals Fe's Mössbauer splittings were mostly 1.6 to 3 times too large."}, "notes": ["The gradients are for atoms at rest. Vzz is the tensor's principal value of largest size. A coupling is the size of eQVzz/h, for the isotope's tabulated quadrupole moment Q (Stone, IAEA, INDC(NDS)-0833, 2021). A site's number counts its element's sites in the structure's order.", "The gradients are those of the magnetic state, whose order, uneven filling of the orbitals or slight distortion can give a site a gradient or an asymmetry that the structure's symmetry forbids. Where it makes a site's atoms differ, the largest is given. An NQR line leaves out the hyperfine field of that order, which would split it.", "The remaining notes are on the crystal's structure and ground state.", "Without a U, r²SCAN+rVV10 can turn an insulating oxide or halide with moments into a metal.", "r²SCAN+rVV10 can give a metal moments that are too large, or that the real one lacks, and can choose the wrong order."], "caution": "Some of these results are doubtful; see the notes after them.", "structure": {"cell": {"a": 20.256, "b": 5.697, "c": 8.126, "beta": 107.73}, "sites": [["Rb", "4i", 0.1094, 0, 0.4554], ["Rb", "4i", 0.1674, 0, 0.9504], ["Rb", "4i", 0.3086, 0, 0.7255], ["Rb", "4i", 0.4784, 0, 0.2548], ["Ru", "2a", 0, 0, 0], ["Ru", "4i", 0.3111, 0, 0.2981], ["O", "4i", 0.0208, 0, 0.8041], ["O", "4i", 0.2284, 0, 0.3353], ["O", "4i", 0.3271, 0, 0.091], ["O", "4i", 0.3913, 0, 0.4845]], "relaxed_in": "r²SCAN+rVV10", "starting_structure": "a calculated one from the Alexandria database"}, "values": {"sites": {"Rb1": {"Vzz_1e21_V_per_m2": -5.47, "asymmetry": 0.91, "Vzz_axis": "along b (towards a neighbouring O)", "isotope": "87Rb", "quadrupole_coupling_size_MHz": 17.7, "highest_NQR_line_MHz": 9.98}, "Rb2": {"Vzz_1e21_V_per_m2": 5.81, "asymmetry": 0.52, "Vzz_axis": "along c", "isotope": "87Rb", "quadrupole_coupling_size_MHz": 18.7, "highest_NQR_line_MHz": 9.79}, "Rb3": {"Vzz_1e21_V_per_m2": 5.48, "asymmetry": 0.44, "Vzz_axis": "at 83° to its shortest bond (to O)", "isotope": "87Rb", "quadrupole_coupling_size_MHz": 17.7, "highest_NQR_line_MHz": 9.13}, "Rb4": {"Vzz_1e21_V_per_m2": 2.89, "asymmetry": 0.13, "Vzz_axis": "at 68° to its shortest bond (to O)", "isotope": "87Rb", "quadrupole_coupling_size_MHz": 9.33, "highest_NQR_line_MHz": 4.68}, "Ru1": {"Vzz_1e21_V_per_m2": -6.39, "asymmetry": 0.38, "isotope": "101Ru", "quadrupole_coupling_size_MHz": 71.0, "highest_NQR_line_MHz": 20.7}, "Ru2": {"Vzz_1e21_V_per_m2": -18.2, "asymmetry": 0.69, "isotope": "101Ru", "quadrupole_coupling_size_MHz": 203, "highest_NQR_line_MHz": 56.5}, "O1": {"Vzz_1e21_V_per_m2": -7.2, "asymmetry": 0.13, "isotope": "17O", "quadrupole_coupling_size_MHz": 4.46, "highest_NQR_line_MHz": 1.33}, "O2": {"Vzz_1e21_V_per_m2": 3.64, "asymmetry": 0.98, "isotope": "17O", "quadrupole_coupling_size_MHz": 2.26, "highest_NQR_line_MHz": 0.599}, "O3": {"Vzz_1e21_V_per_m2": -6.02, "asymmetry": 0.77, "isotope": "17O", "quadrupole_coupling_size_MHz": 3.73, "highest_NQR_line_MHz": 1.02}, "O4": {"Vzz_1e21_V_per_m2": -9.02, "asymmetry": 0.62, "isotope": "17O", "quadrupole_coupling_size_MHz": 5.59, "highest_NQR_line_MHz": 1.57}}}, "ground_state": {"method": "r²SCAN+rVV10", "program": "dft", "energy_above_hull_meV_per_atom": 78, "magnetic_order": "ferromagnetic", "kind_of_order_is_decided_in_this_method": false}, "notes_on_the_results": {"notes": ["At Ru1, Ru2, O1, O2, O3 and O4, a coarser mesh of k-points may change the gradient by up to a quarter, or by 0.04 × 10²¹ V/m² where it is small.", "Where the asymmetry is near 1, Vzz's sign and axis say little.", "The remaining notes are on the crystal's structure and ground state.", "The magnetic order is undecided, since the lowest states are too close to rank with confidence.", "The ground state leaves out spin–orbit coupling, which is strong on Ru, and can change or remove the moments, and with them the order and any gap."]}, "run_times": {"this_property": ["r²SCAN+rVV10 single point with electric field gradients, 2 runs (19 atoms, spin-polarised): 83 s (200 k-points) and 6.3 min (450 k-points) on 16 vCPUs (Intel Xeon)."]}}